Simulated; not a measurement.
{"step": "the O vacancy + H₂ → 2 H on its cations", "site": "a vacancy of O", "place": "0.1 Å into the amorphous Al₂O₃ from interface 1, amorphous InGaZn₄O₇ under amorphous Al₂O₃", "stack": "amorphous Al₂O₃ on amorphous InGaZn₄O₇", "series": ["the reactions of one O vacancy (at O255, a vacancy of O) in a stack of amorphous Al₂O₃ on amorphous InGaZn₄O₇, by the reagent", "the step the O vacancy + H₂ → 2 H on its cations, at the O vacancy of amorphous Al₂O₃ in a stack of amorphous Al₂O₃ on amorphous InGaZn₄O₇, by its depth at interface 1, amorphous InGaZn₄O₇ under amorphous Al₂O₃"], "model": "The clean cell has 273 atoms and is 11.0 × 11.0 Å in the plane. It repeats 14 Å of amorphous InGaZn₄O₇ and 11 Å of amorphous Al₂O₃, with no vacuum. The periodic stack has 14 Å of amorphous InGaZn₄O₇ and 11 Å of amorphous Al₂O₃, with two abrupt interfaces and no hydrogen. Both glasses were melted and quenched together, with walls to keep their cations from mixing, on the learned potential NEP89, and then annealed on the learned potential PET-MAD, while a restraint kept the layers from polarising along the normal. This one was chosen from 10 that r²SCAN relaxed, by their energies, gaps, built-in fields and odd coordinations. r²SCAN aged it by keeping whichever of 490 local disturbances lowered it, and relaxed its atoms and its period at a fixed area. The disorder of so small a cell leaves a built-in field of about 0.6 V/nm in the amorphous Al₂O₃, in r²SCAN. It is one model of many possible local structures.", "method": "Plane-wave PAW DFT in our DFT code, with waves that fade out about a cutoff of 510 eV and end at 561, the one k-point (¼, ¼, ¼) and 0.01 eV of Gaussian smearing. A model of springs sketched routes for this step, with its possible partners and the sides from which they meet. A learned potential followed those, and proposed 3 routes. The meta-GGA r²SCAN took a single point at each one's top, and relaxed the ends of each, with all atoms free in a fixed lattice. It ran a climbing-image nudged elastic band of five inner images on 3 of them, and the one with about the lowest top is given, with a preference for the named bonds and for low ends. The values in the screened hybrid HSE06, the double range-separated hybrid HISS, r²SCAN+rVV10 and the GGA RPBE are single points on r²SCAN's structures. The periodic images of each stage's fitted dipole are removed by this study's own model of layered dielectrics. Every functional's start, top and end were solved with a search for lower electronic states. This is one step at one site of one model, and another mechanism can be lower. The energies have no vibrations, tunnelling or temperature.", "known_errors": "Against 10 measured activation energies of H₂'s reaction with dangling bonds and of the H's loss, with zero-point terms, HSE06 was 0.35 eV off on average (16% of their size). That missed our marks, but beat predicting no change between like cases. The others' mean misses were: HISS 0.36 eV (17%), r²SCAN 0.39 eV (18%). At the Si and Ge of a channel, its barriers counted from H₂ in the gas were on average 0.33 eV too low (21%), and its energies to free an H atom 0.48 eV too high (18%). Some of the measured barriers count from H₂ dissolved in the oxide, which could move that first error by 0.1 eV (6%) either way. Those are all in Si, SiGe, SiC or SiO₂, and no other material's, passivant's or step's energy was checked. In 162 cases drawn at random, a wider search from another seed found a top over 0.1 eV lower in r²SCAN for 11, by up to 1.05 eV (65% of its barrier). In 124 cases, VASP's r²SCAN barrier on the same structures differed by 0.01 eV on average (0.9%). A site alone was relaxed once from the clean stack's structure, with no search for lower forms. ", "notes": ["In r²SCAN O101 has left its own site at the start, and lies 0.3 Å from the vacancy's. So the vacancy has moved, and the energies that use the start include that move.", "The hybrids' values are single points on r²SCAN's path.", "In HSE06, HISS, r²SCAN, r²SCAN+rVV10 and RPBE the start has two electrons in the stack's own bands, or on atoms further from the site. Its energy then may depend on this thin cell, so no barrier or reaction energy uses it.", "In HSE06, HISS, r²SCAN, r²SCAN+rVV10 and RPBE the top has an electron in the stack's own bands, or on atoms further from the site. Its energy then may depend on this thin cell, so no barrier or reaction energy uses it."], "conventions": "The reaction energy is the end's less the start's. Each is this route's own local minimum, with the reactants or the products side by side, and their lowest form can lie well under it. Atoms keep their numbers in the clean stack, but for added ones and the site's own H, which follow those, and z runs across the layers. Each near atom is given in one periodic image, so a bond may cross the cell's edge. An IAO charge is an atom's charge in our DFT code's intrinsic atomic orbitals.", "electrons_in_HSE06": {"gap of amorphous InGaZn₄O₇, eV": 2.47, "start": {"iao_charges": {"H274": -0.16, "H275": 0.13, "Al146": 1.26, "Al144": 1.23, "Zn34": 1.52, "Zn24": 1.55}}, "top": {"iao_charges": {"H274": -0.14, "H275": -0.19, "Al146": 1.15, "Al144": 1.18, "Zn34": 1.47, "Zn24": 1.55}, "hirshfeld_spins": {"Zn34": -0.19, "H274": -0.17, "H275": -0.14, "Al146": -0.11}}, "end": {"iao_charges": {"H274": -0.38, "H275": -0.54, "Al146": 1.14, "Al144": 1.2, "Zn34": 1.44, "Zn24": 1.55}, "localised orbitals over the valence edge of amorphous InGaZn₄O₇": [{"eV": 0.55, "spin": "both", "filling": 1.0, "largest_shares": {"H275": 0.3, "O123": 0.11, "Zn34": 0.09, "O215": 0.09}}]}}, "run_times": ["r²SCAN relaxation in our DFT code (273 atoms): 41 s on 16 vCPUs (AMD EPYC).", "r²SCAN single point with a search for lower states in our DFT code, 6 runs (272 to 274 atoms): 156 to 735 s each on 16 vCPUs (AMD EPYC).", "sketches of the reaction's routes from a model of springs: 5 s on 2 vCPUs (AMD EPYC).", "searches for saddles and their ends with a learned potential, and not DFT (274 atoms): 66 s on one shared H100.", "r²SCAN single point in our DFT code, 3 runs (274 atoms): 44 to 114 s each on 16 vCPUs (AMD EPYC, Intel Xeon).", "r²SCAN relaxation of a reaction's end in our DFT code, 7 runs (272 to 274 atoms): 120 to 510 s each on 16 vCPUs (AMD EPYC).", "r²SCAN elastic band in our DFT code, 3 runs (274 atoms): 1,905 to 2,938 s each on 16 vCPUs (AMD EPYC).", "HSE06 single point with a search for lower states in our DFT code, 3 runs (274 atoms): 41 to 71 s each on one H100.", "HSE06 single point with a search for lower states in our DFT code, 3 runs (272 to 274 atoms): 36 to 59 s each on one H200.", "HISS single point with a search for lower states in our DFT code, 6 runs (272 to 274 atoms): 52 to 85 s each on one H200.", "RPBE single point with a search for lower states in our DFT code, 6 runs (272 to 274 atoms): 132 to 467 s each on 16 vCPUs (AMD EPYC).", "r²SCAN+rVV10 single point with a search for lower states in our DFT code, 6 runs (272 to 274 atoms): 166 to 464 s each on 16 vCPUs (AMD EPYC).", "r²SCAN displacements of hydrogen in our DFT code, 3 runs (274 atoms): 403 to 606 s each on 16 vCPUs (AMD EPYC)."]}